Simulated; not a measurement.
{"formula": "K4Nb6O17", "space_group": "Pnma", "property": "the optical frequencies, with the atoms that move in each", "method": {"name": "lattice dynamics at Γ, starting from the crystal as relaxed in r²SCANh", "program": "our DFT code", "in_general": "The harmonic frequencies at the zone centre of the primitive cell are calculated in the ground state's own method and magnetic order, for a metal or an insulator. They leave out the longitudinal shift, anharmonicity and the rest of the zone, so they can't show that a crystal is stable. Against 15 or more crystals' measurements, r²SCAN's and HSE06's highest frequency was typically 2 or 3% off, more if soft. Our DFT code gives the force constants, or VASP the forces on displaced atoms, from which our own scripts take them. The scripts impose the crystal's symmetry and the acoustic sum rule, and find the modes."}, "structure": {"cell": {"a": 33.049, "b": 7.806, "c": 6.48}, "sites": [["K", "4c", 0.0193, 0.25, 0.2211], ["K", "4c", 0.0837, 0.25, 0.6634], ["K", "4c", 0.2175, 0.25, 0.347], ["K", "4c", 0.2809, 0.25, 0.8457], ["Nb", "4c", 0.4052, 0.25, 0.3573], ["Nb", "4c", 0.4513, 0.25, 0.8142], ["Nb", "8d", 0.1258, 0.0071, 0.234], ["Nb", "8d", 0.1746, 0.0025, 0.7903], ["O", "4c", 0.0034, 0.25, 0.6289], ["O", "4c", 0.1197, 0.25, 0.2104], ["O", "4c", 0.1692, 0.25, 0.7725], ["O", "4c", 0.3425, 0.25, 0.2809], ["O", "4c", 0.3808, 0.25, 0.6942], ["O", "4c", 0.4296, 0.25, 0.1058], ["O", "4c", 0.4545, 0.25, 0.5104], ["O", "8d", 0.0681, 0.512, 0.3056], ["O", "8d", 0.1087, 0.5127, 0.9088], ["O", "8d", 0.1487, 0.0034, 0.4933], ["O", "8d", 0.1791, 0.5019, 0.0887], ["O", "8d", 0.2252, 0.5237, 0.7072]], "relaxed_in": "r²SCANh", "starting_structure": "a measured one from the Crystallography Open Database"}, "values": {"lowest_optical_vibration_at_Γ_in_cm⁻¹": null, "highest_vibration_at_Γ_without_the_longitudinal_shift_in_cm⁻¹": null}, "notes_on_the_results": {"notes": ["Optical vibrations: no result. This cell's response would need more memory than we allow."]}, "run_times": {"this_calculation": ["Our DFT code, r²SCANh DFPT Γ-point phonons with their ground state, out of memory (108 atoms, 9 k-points): 28 min on 32 vCPUs (AMD EPYC)."]}}